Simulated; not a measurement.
{"formula": "Sr3Cu4Ga2", "space_group": "C2/m", "property": "plasma frequency and Fermi velocity", "method": {"name": "r²SCAN", "program": "The DFT code and BoltzTraP2 26.3.1", "known_error": "In our tests on 28 metals, its plasma frequencies missed the measured ones by 13% in the median and were mostly too high, most of all in the magnets Fe and FeSn, at 1.7 and 2.6 times the measured."}, "notes": ["BoltzTraP2 interpolated the bands from 757 irreducible k-points. The sums over the Fermi surface are at 300 K, without spin–orbit coupling. The plasma frequency is Drude's, unscreened. All electrons are taken to have one mean free path λ, which isn't calculated. Correlations that make electrons heavier are left out."], "structure": {"cell": {"a": 11.138, "b": 4.334, "c": 8.461, "beta": 102.55}, "sites": [["Sr", "2a", 0, 0, 0], ["Sr", "4i", 0.3764, 0, 0.6161], ["Cu", "4i", 0.0865, 0, 0.6446], ["Cu", "4i", 0.2487, 0, 0.9179], ["Ga", "4i", 0.326, 0, 0.2135]], "relaxed_in": "r²SCAN", "starting_structure": "a calculated one from the Alexandria database"}, "values": {"plasma_frequency_eV": 3.4, "rms_fermi_velocity_1e5_m_per_s": 4.71, "resistivity_times_mean_free_path_1e-16_ohm_m2": 22.7, "lowest_plasma_frequency_eV": 1.8, "highest_plasma_frequency_eV": 4.61, "resistivity_times_mean_free_path_along_best_axis_1e-16_ohm_m2": 14.6, "resistivity_times_mean_free_path_along_worst_axis_1e-16_ohm_m2": 57.1}, "ground_state": {"method": "r²SCAN", "program": "dft", "energy_above_hull_meV_per_atom": 17, "magnetic_order": "none"}, "notes_on_the_results": {"notes": ["The plasma frequency is 4.61 eV along b, 3.19 at 23° from the normal to the ab plane and 1.80 at 9° from [10−1], with a root mean square of 3.40. On their own k-mesh, these sums have 0.44 states per eV and atom at the Fermi level.", "The resistivity times λ is 14.6 × 10⁻¹⁶ Ω m² along b, 21.6 at 24° from [101] and 57.1 at 8° from [10−1], with a harmonic mean of 22.7."]}, "run_times": {"this_property": ["r²SCAN single point with band energies, 5 runs (9 atoms, 240 k-points): from 11 s (bands at 121 k-points) to 27 s (bands at 757 k-points) on 16 vCPUs (AMD EPYC), summing to 1.7 min.", "BoltzTraP2, band interpolation and Boltzmann transport, 3 runs (9 atoms, 5 bands): from 4 s (121 irreducible k-points) to 7 s (757 irreducible k-points) on 4 vCPUs (AMD EPYC), summing to 16 s.", "Together these used 29 vCPU-minutes."]}}